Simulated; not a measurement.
{"formula": "ErMn6Ge6", "space_group": "P6/mmm", "property": "plasma frequency and Fermi velocity", "method": {"name": "r²SCAN", "program": "Our DFT code and BoltzTraP2 26.3.1", "known_error": "In our tests on 28 metals, its plasma frequencies missed the measured ones by 13% in the median and were mostly too high, most of all in the magnets Fe and FeSn, at 1.7 and 2.6 times the measured."}, "notes": ["BoltzTraP2 interpolated the bands from 325 irreducible k-points. The sums over the Fermi surface are at 300 K, without spin–orbit coupling. The plasma frequency is Drude's, unscreened. All electrons are taken to have one mean free path λ, which isn't calculated. Correlations that make electrons heavier are left out.", "These are the figures of the magnetic order that is given, and can change much with that order.", "The remaining notes are on the crystal's structure and ground state.", "Er is calculated as trivalent, with its 4f electrons held in the core, so their moment and levels are left out. Its PAW file is pslibrary's, regenerated with an added f projector that was set by agreement with VASP.", "r²SCAN can give a metal moments that are too large, or that the real one lacks, and can choose the wrong order."], "values": {"plasma_frequency_eV": 2.05, "rms_fermi_velocity_1e5_m_per_s": 3.23, "resistivity_times_mean_free_path_1e-16_ohm_m2": 39.3, "lowest_plasma_frequency_eV": 1.24, "highest_plasma_frequency_eV": 2.36, "resistivity_times_mean_free_path_along_best_axis_1e-16_ohm_m2": 30.5, "resistivity_times_mean_free_path_along_worst_axis_1e-16_ohm_m2": 93.6}, "structure": {"cell": {"a": 5.168, "c": 8.126}, "sites": [["Er", "1a", 0, 0, 0], ["Mn", "6i", 0.5, 0, 0.2511], ["Ge", "2c", "1/3", "2/3", 0], ["Ge", "2d", "1/3", "2/3", 0.5], ["Ge", "2e", 0, 0, 0.3437]], "relaxed_in": "r²SCAN", "starting_structure": "a calculated one from the Materials Project"}, "ground_state": {"method": "r²SCAN", "program": "our DFT code", "energy_above_hull_meV_per_atom": 17, "magnetic_order_without_4f_moments": "antiferromagnetic"}, "notes_on_the_results": {"notes": ["The plasma frequency is 2.36 eV in the ab plane and 1.24 along c, with a root mean square of 2.05. On their own k-mesh, these sums have 0.22 states per eV and atom at the Fermi level.", "The resistivity times λ is 30.5 × 10⁻¹⁶ Ω m² in the ab plane and 93.6 along c, with a harmonic mean of 39.3."]}, "run_times": {"this_property": ["Our DFT code, r²SCAN single point with band energies, 7 runs (26 atoms, 300 k-points, spin-polarised): from 54 s (bands at 24 k-points) to 3.9 min (bands at 320 k-points) on 16 vCPUs (AMD EPYC), summing to 15 min.", "BoltzTraP2, band interpolation and Boltzmann transport, 4 runs (26 atoms): from 4 s (18 bands, 24 irreducible k-points) to 5 s (18 bands, 325 irreducible k-points) on 4 vCPUs (AMD EPYC), summing to 18 s.", "Together these used 4.0 vCPU-hours."]}}